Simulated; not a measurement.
{"formula": "ZnSn0.875Ge0.125P2", "space_group": "I-42d", "property": "random alloy", "of": {"alloy": "ZnSn1-xGexP2", "x": 0.125}, "method": {"name": "r²SCAN on a special quasirandom cell of 128 atoms, at 0 K and without the entropy of mixing; the gap is HSE06's without spin–orbit coupling, self-consistent on one k-point, plus what a dense mesh adds in the end members, and with degenerate band edges averaged", "program": "The DFT code, and icet 4.0 for the arrangement", "known_error": "In our tests on 14 alloys of tetrahedral semiconductors, the gap (with spin–orbit coupling, where that was calculated) was on average 0.2 eV narrower than the measured one (mostly at low temperature); and six alloys' interaction parameters lay on average 0.03 eV from those fitted to phase diagrams, usually above."}, "notes": ["A point with no name holds a band edge of an end member, and in the alloy may lie on a valley's slope.", "The gap with spin–orbit coupling is HSE06's, less the 0.02 eV that the coupling takes from the end members' gaps in r²SCAN, in proportion.", "In our tests two codes' mixing energies differed by up to 1.3 meV per atom, which here would be 0.05 eV in the interaction parameter.", "The cell holds only 4 Ge atoms, so it is a rough stand-in for a random alloy, above all for the bowing.", "The distances are means over each shared site's 4 nearest atoms.", "Our list of phases has no other structure of this formula, so none was compared.", "Coordinates of k are in the reciprocal axes of the conventional cell."], "structure": {"cell": {"a": 5.625, "c": 11.258}, "sites": [["Zn", "4a", 0, 0, 0], [{"Sn": 0.875, "Ge": 0.125}, "4b", 0, 0, 0.5], ["P", "8d", 0.2315, 0.25, 0.125]], "relaxed_in": "r²SCAN", "starting_structure": "one between the relaxed ZnSnP2 and ZnGeP2, both begun in the structure of ZnSnP2, which is a calculated one from the Materials Project"}, "values": {"band_gap_eV": 1.69, "band_gap_with_spin_orbit_eV": 1.67, "gap_type": "direct", "valence_top_at": "Γ", "conduction_bottom_at": "Γ", "gaps_to_the_conduction_edge_at_other_points_eV": {"zone-boundary point k = (0.5, 0.5, 0)": 1.89, "near k = (0.14, 0, 1)": 1.95, "near k = (0, 0, 0.66)": 2.09}, "bowing_at_this_x_eV": 0.65, "end_members_gaps_in_this_structure_eV": {"ZnSnP2": 1.68, "ZnGeP2": 1.89}, "mixing_energy_meV_per_atom": 4.3, "interaction_parameter_eV_per_shared_site": 0.156, "formation_energy_eV_per_atom": -0.272, "density_g_per_cm3": 4.48, "volume_Å3_per_atom": 22.26, "volume_above_vegards_law_percent": 0.1, "mean_nearest_neighbour_distances_Å": {"Sn–P": 2.52, "Ge–P": 2.37}}, "ground_state": {"method": "r²SCAN", "program": "dft", "energy_above_hull_meV_per_atom": 4}, "notes_on_the_results": {"notes": ["Two conduction states at Γ cross in this series. One is zinc blende's s-like state, which is the lower of the two in ZnSnP2. The cations' order folds the other to Γ from zinc blende's zone boundary, and it's the lower in ZnGeP2, whose least gap needn't be at Γ. This cell's edge is the s-like one, by an unfolding of its semilocal levels onto zinc blende, with the shift that HSE06 gives them in the end members. The bowing is taken between the end members' HSE06 gaps to that same state, which are 1.68 eV in ZnSnP2 and 2.36 in ZnGeP2.", "The structure is the supercell's average, in ZnSnP2's symmetry, and the atoms lie up to 0.16 Å from its sites. A learned potential took the relaxation's first steps, and DFT finished it.", "The formation energy is relative to hcp Zn, grey Sn, diamond Ge and black P (measured enthalpies usually start from red P or else from white P, which lies higher)."]}, "run_times": {"this_property": ["r²SCAN single point, 7 runs (8 atoms): from 5 s (32 k-points) to 12 s (128 k-points) on 4 vCPUs, summing to 64 s.", "r²SCAN relaxation, 2 runs (8 atoms, 75 k-points, 5 steps): 8 to 11 s each on 4 vCPUs.", "r²SCAN relaxation (128 atoms, 2×2×2 k-mesh, 4 steps): 2.7 min on 16 vCPUs (AMD EPYC).", "r²SCAN single point with band energies, 6 runs (8 atoms): from 7 s (16 k-points, bands at 4 k-points) to 11 s (75 k-points, bands at 16 k-points) on 4 vCPUs, summing to 57 s.", "r²SCAN single point with band energies (128 atoms, 1 k-point, bands at 7 k-points): 92 s on 16 vCPUs (AMD EPYC).", "r²SCAN+SOC single point with band energies, 3 runs (8 atoms): from 11 s (32 k-points, bands at 9 k-points) to 18 s (16 k-points, bands at 4 k-points) on 4 vCPUs, summing to 46 s.", "The learned potential PET-MAD, first guess at the structure, which DFT may not use (8 atoms): 17 s on 4 vCPUs (AMD EPYC).", "The learned potential PET-MAD, relaxations of the shaken end members, with the choice of their supercell (128 atoms): 63 s on 4 vCPUs (Intel Xeon).", "HSE06 single point with band energies, 4 runs (8 atoms, bands at 4 k-points): from 24 s (75 k-points) to 31 s (5×5×5 k-mesh) on 16 vCPUs (AMD EPYC), summing to 1.7 min.", "icet and the learned potential PET-MAD, search for a special quasirandom structure, and its relaxation to start DFT from (128 atoms): 40 s on 4 vCPUs (Intel Xeon).", "HSE06 single point with unfolded bands (128 atoms, 1 k-point, bands at 4 k-points): 68 min on 32 vCPUs (AMD EPYC).", "HSE06 single point with unfolded bands, 2 runs (8 atoms, 16 k-points, bands at 2 k-points): 85 to 98 s each on 16 vCPUs (Intel Xeon).", "r²SCAN single point with unfolded bands, 3 runs (bands at 2 k-points): from 3 s (8 atoms, 16 k-points) to 7.6 min (128 atoms, 1 k-point) on 16 vCPUs (Intel Xeon), summing to 7.8 min.", "Together these used 41 vCPU-hours.", "Of these, the runs added for a random alloy's supercell (methods run: r²SCAN, a learned potential, HSE06, r²SCAN+SOC) used 41 vCPU-hours.", "A calculation may also rest on runs that weren't added for it.", "Its runs, timed or not, include those on its pure end members."]}}